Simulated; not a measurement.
{"formula": "AgCu(SO4)2", "space_group": "R-3", "property": "relaxed structure and formation energy", "method": {"name": "r²SCAN+U (U = 3 eV on Cu)", "program": "dft", "known_error": "On oxides, oxysalts and halides of mono- and divalent Cu in our tests, each left out of the fit of its elements' energies, it missed measured formation enthalpies by 0.02 eV per atom on average. Its competing phases and elements may have used any of our builds. Put on one zero, their energies agreed within 0.13 meV per atom in nine of ten, but about one magnetic run in fifty ended in another state."}, "notes": ["A learned potential took the relaxation's first steps, and DFT finished it. No distortion of lower symmetry was looked for, except any that an order of spins or orbitals brings, so the crystal may be unstable against one.", "The hull is built from a list of measured and predicted phases of these elements, in the same method. Most of those were relaxed by a learned potential and then loosely by DFT, which in a few left the potential's cell as it was.", "The energies of the metals with a U, and of O₂, F₂ and Cl₂, each have a shift that is fitted to measured formation enthalpies.", "A label such as O1 counts that element's sites, in the structure's order.", "The formation energy is relative to fcc Ag, Cu's fitted energy, orthorhombic S₈ and O₂'s fitted energy.", "Our list of phases has no other structure of this formula, so none was compared.", "In our tests on ten oxides and oxychlorides of divalent Cu, the gap in r²SCAN with a U missed measured ones by 0.4 eV on average, and was from 1.0 too narrow to 0.4 too wide.", "r²SCAN+U can choose the wrong magnetic order, or give one to a crystal that really has none.", "Where Cu is beyond divalent, the gap and the moments can be false: r²SCAN with a U gave both to LaCuO₃, whose films are paramagnetic metals (Wang et al., arXiv:2504.07369, 2025)."], "caution": "Some of these results are doubtful; see the notes after them.", "structure": {"cell": {"a": 4.657, "c": 21.885}, "sites": [["Ag", "3a", 0, 0, 0], ["Cu", "3b", 0, 0, 0.5], ["S", "6c", 0, 0, 0.2436], ["O", "6c", 0, 0, 0.3105], ["O", "18f", 0.015, 0.3095, 0.2218]], "relaxed_in": "r²SCAN+U (U = 3 eV on Cu)", "before_relaxation": {"source": "a calculated one from the Alexandria database", "space_group": "R-3", "cell": {"a": 4.726, "c": 23.008}, "sites": [["Ag", "3a", 0, 0, 0], ["Cu", "3b", 0, 0, 0.5], ["S", "6c", 0, 0, 0.2415], ["O", "6c", 0, 0, 0.306], ["O", "18f", 0.0175, 0.3084, 0.2209]]}}, "values": {"formation_energy_eV_per_atom": -1.143, "energy_above_hull_meV_per_atom": 78, "band_gap_eV": 0.46, "gap_is_direct": false, "least_direct_gap_eV": 0.5, "density_g_per_cm3": 4.41, "volume_Å3_per_atom": 11.42, "magnetic_order": "ferromagnetic", "kind_of_order_is_decided_in_this_method": false, "net_moment_μB_per_formula_unit": 2.0, "dimensions_of_bonding": 3, "is_polar": false, "nearest_neighbours_Å": {"S–O": 1.46, "Cu–O": 1.99, "Ag–O": 2.73}, "neighbours": {"Ag": "12 O (6 at 2.73 and 6 at 2.96 Å) [distorted AgO₁₂ cuboctahedron]", "Cu": "6 O at 1.99 Å [CuO₆ octahedron]", "S": "4 O (1 at 1.46 and 3 at 1.49 Å)", "O1": "1 S at 1.46 Å and 3 Ag at 2.73 Å", "O2": "1 S at 1.49 Å, 1 Cu at 1.99 Å (S–O–Cu 131°) and 1 Ag at 2.96 Å"}, "lowest_mixture_of_other_formulas": [{"formula": "CuSO4", "space_group": "Pnma", "share_of_atoms": 0.5, "formation_energy_eV_per_atom": -1.33, "structure_is_from": "the Materials Project"}, {"formula": "AgSO4", "space_group": "C2/c", "share_of_atoms": 0.5, "formation_energy_eV_per_atom": -1.112, "structure_is_from": "the Materials Project"}], "energy_above_that_mixture_meV_per_atom": 78}, "notes_on_the_results": {"notes": ["Through its 12 O, Ag shares edges with 6 Ag and 6 S, and corners with 6 Cu. Through its 6 O, Cu shares corners with 6 Ag and 6 S. Through its 4 O, S shares edges with 3 Ag, and corners with 3 Cu.", "The magnetic order is undecided, since the lowest states are too close to rank with confidence.", "The gap depends on the order: in r²SCAN+U and on the same k-points, another state, with opposed spins and no net moment, has a gap that is 0.15 eV wider.", "Occupations of the d shells' natural orbitals, out of 1 for each spin, with U = 3 eV on Cu: Cu, majority 0.99 × 5 and minority 0.99 × 3, 0.53 × 2.", "The electrons with a U may settle in several states, and this is the lowest that a search found in this cell.", "The band gap is indirect, from the zone-boundary point k = (0, 0, 1.5) to the zone-boundary point k = (0.5, 0, 0.5). Both edges of the gap belong to the minority spin. The least direct gap within one spin lies at the zone-boundary point k = (0.5, 0, 0.5). Here k is in the reciprocal axes of the conventional cell."]}, "run_times": {"relaxation_and_ground_state": ["The learned potential PET-MAD, first guess at the structure, which DFT may not use (12 atoms): 15 s on 4 vCPUs (AMD EPYC).", "r²SCAN+U single point, 11 runs (12 atoms): from 7 s (81 k-points, light settings) to 14 s (32 k-points, spin-polarised, light settings) on 4 vCPUs (AMD EPYC), summing to 2.0 min.", "r²SCAN+U single point, 6 runs (spin-polarised): from 7 s (12 atoms, 256 k-points) to 45 s (48 atoms, 64 k-points, light settings) on 16 vCPUs (AMD EPYC), summing to 92 s.", "r²SCAN+U relaxation, 3 runs (spin-polarised): from 10 s (12 atoms, 256 k-points, 2 steps) to 18 s (12 atoms, 196 k-points, 8 steps) on 16 vCPUs (AMD EPYC), summing to 45 s.", "r²SCAN+U search for the lowest filling of the orbitals (12 atoms, 25 k-points, spin-polarised, light settings): 79 s on 4 vCPUs (AMD EPYC).", "r²SCAN+U single point with band energies, 2 runs (12 atoms, 256 k-points, spin-polarised): 9 s (bands at 25 k-points) and 13 s (bands at 148 k-points) on 16 vCPUs (AMD EPYC).", "Together these used 57 vCPU-minutes."]}}